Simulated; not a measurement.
{"series": "Adatoms on Al(111) with Mo in a quarter of its top layer", "what_changes": "the adatom", "about": "These values are gathered from the members' own records, and the series may have further members that aren't given here. A pair of members is compared in the methods that have both. The methods disagree on it if two put it in opposite orders, each by more than any stated margin, and it's otherwise too close to tell if one is within that margin. Signs are counted likewise. A percentage is null where the mean size is within the margin. Agreement between methods doesn't show that they're right.", "quantities": [{"quantity": "barrier for hopping, in the easiest direction, in eV", "methods_and_checks": ["Plane-wave PAW in the DFT code. Sites and paths were searched on a learned potential that was corrected to each member's first method, and were converged in every semilocal one, while any hybrid's values are single points. A barrier for hopping is the highest saddle on the lowest route that was found from the adatom's lowest site to a copy of it, less that site's energy. On flat faces, mostly of metals, r²SCAN+rVV10's barriers have a median error of 26% against 87 measurements, which misses our mark of 20%. No strained, capped, alloyed or partly covered metal was among them."], "members": [{"member": "Al", "note": "Its own record lists a doubt.", "PBEsol": 0.548, "r²SCAN+rVV10": 0.485, "RPBE": 0.459}, {"member": "Co", "note": "Its own record lists a doubt, and the adatom is only metastable on the surface. A rearranged structure has an adsorption energy of -5.82 eV in PBEsol.", "PBEsol": 1.322, "r²SCAN+rVV10": 0.44, "RPBE": 0.962}, {"member": "Cu", "note": "Its own record lists a doubt, and the adatom is only metastable on the surface. A rearranged structure has an adsorption energy of -3.52 eV in PBEsol.", "PBEsol": 0.282, "r²SCAN+rVV10": 0.24, "RPBE": 0.234}, {"member": "Mo", "note": "Its own record lists a doubt.", "PBEsol": 2.41, "r²SCAN+rVV10": 1.4, "RPBE": 1.934}, {"member": "W", "note": "Its own record lists a doubt.", "PBEsol": 2.195, "r²SCAN+rVV10": 2.042, "RPBE": 2.112}], "agreement": {"margin": 0.02, "all methods": {"on_each_member's_sign": {"agree": 5, "disagree": 0}, "on_each_pair's_order": {"agree": 8, "disagree": 2}}, "r²SCAN+rVV10 against PBEsol": {"on_each_member's_sign": {"agree": 5, "disagree": 0}, "on_each_pair's_order": {"agree": 8, "disagree": 2}, "mean_difference": -0.43, "mean_absolute_difference_as_percent_of_the_mean_size": 31.8, "mean_absolute_difference_in_changes_between_members_as_percent_of_their_mean_size": 46.7}, "RPBE against PBEsol": {"on_each_member's_sign": {"agree": 5, "disagree": 0}, "on_each_pair's_order": {"agree": 9, "disagree": 1}, "mean_difference": -0.211, "mean_absolute_difference_as_percent_of_the_mean_size": 15.6, "mean_absolute_difference_in_changes_between_members_as_percent_of_their_mean_size": 19.2}}}, {"quantity": "barrier for exchange with a surface atom, in eV", "methods_and_checks": ["Plane-wave PAW in the DFT code. Sites and paths were searched on a learned potential that was corrected to each member's first method, and were converged in every semilocal one, while any hybrid's values are single points. In an exchange the adatom takes a surface atom's place, and that atom becomes the adatom. On flat faces, mostly of metals, r²SCAN+rVV10's barriers have a median error of 26% against 87 measurements, which misses our mark of 20%. No strained, capped, alloyed or partly covered metal was among them."], "members": [{"member": "Al", "note": "Its own record lists a doubt.", "PBEsol": 0.118, "r²SCAN+rVV10": 0.241, "RPBE": 0.103}, {"member": "Co", "note": "Its own record lists a doubt, and the adatom is only metastable on the surface. A rearranged structure has an adsorption energy of -5.82 eV in PBEsol.", "PBEsol": 0.218, "r²SCAN+rVV10": 0.36, "RPBE": 0.263}, {"member": "Cu", "note": "Its own record lists a doubt, and the adatom is only metastable on the surface. A rearranged structure has an adsorption energy of -3.52 eV in PBEsol.", "PBEsol": 0.169, "r²SCAN+rVV10": 0.39, "RPBE": 0.319}, {"member": "Mo", "note": "Its own record lists a doubt.", "PBEsol": 0.562, "r²SCAN+rVV10": 0.587, "RPBE": 0.618}, {"member": "W", "note": "Its own record lists a doubt.", "PBEsol": 0.518, "r²SCAN+rVV10": 0.503, "RPBE": 0.558}], "agreement": {"margin": 0.02, "all methods": {"on_each_member's_sign": {"agree": 5, "disagree": 0}, "on_each_pair's_order": {"agree": 9, "disagree": 1}}, "r²SCAN+rVV10 against PBEsol": {"on_each_member's_sign": {"agree": 5, "disagree": 0}, "on_each_pair's_order": {"agree": 9, "disagree": 1}, "mean_difference": 0.0992, "mean_absolute_difference_as_percent_of_the_mean_size": 33.2, "mean_absolute_difference_in_changes_between_members_as_percent_of_their_mean_size": 47.6}, "RPBE against PBEsol": {"on_each_member's_sign": {"agree": 5, "disagree": 0}, "on_each_pair's_order": {"agree": 9, "disagree": 1}, "mean_difference": 0.0552, "mean_absolute_difference_as_percent_of_the_mean_size": 19.3, "mean_absolute_difference_in_changes_between_members_as_percent_of_their_mean_size": 28.0}}}, {"quantity": "adsorption energy, in eV", "methods_and_checks": ["Plane-wave PAW in the DFT code. Sites and paths were searched on a learned potential that was corrected to each member's first method, and were converged in every semilocal one, while any hybrid's values are single points. An adsorption energy is from the clean slab and the free atom, and is negative where the atom binds. Against 26 measured adsorption energies of metal atoms, nearly all on metals, r²SCAN+rVV10's median error is 26% (0.53 eV; always guessing the measured median gives 15%), and it binds too strongly in 21. That misses our mark of 10%."], "members": [{"member": "Al", "note": "Its own record lists a doubt.", "PBEsol": -3.096, "r²SCAN+rVV10": -2.905, "RPBE": -2.502}, {"member": "Co", "note": "Its own record lists a doubt, and the adatom is only metastable on the surface. A rearranged structure has an adsorption energy of -5.82 eV in PBEsol.", "PBEsol": -4.97, "r²SCAN+rVV10": -3.388, "RPBE": -3.581}, {"member": "Cu", "note": "Its own record lists a doubt, and the adatom is only metastable on the surface. A rearranged structure has an adsorption energy of -3.52 eV in PBEsol.", "PBEsol": -3.195, "r²SCAN+rVV10": -3.065, "RPBE": -2.437}, {"member": "Mo", "note": "Its own record lists a doubt.", "PBEsol": -5.001, "r²SCAN+rVV10": -3.469, "RPBE": -3.806}, {"member": "W", "note": "Its own record lists a doubt.", "PBEsol": -6.174, "r²SCAN+rVV10": -4.82, "RPBE": -4.934}], "agreement": {"margin": 0.02, "all methods": {"on_each_member's_sign": {"agree": 5, "disagree": 0}, "on_each_pair's_order": {"agree": 9, "disagree": 1}}, "r²SCAN+rVV10 against PBEsol": {"on_each_member's_sign": {"agree": 5, "disagree": 0}, "on_each_pair's_order": {"agree": 10, "disagree": 0}, "mean_difference": 0.958, "mean_absolute_difference_as_percent_of_the_mean_size": 21.3, "mean_absolute_difference_in_changes_between_members_as_percent_of_their_mean_size": 53.3}, "RPBE against PBEsol": {"on_each_member's_sign": {"agree": 5, "disagree": 0}, "on_each_pair's_order": {"agree": 9, "disagree": 1}, "mean_difference": 1.04, "mean_absolute_difference_as_percent_of_the_mean_size": 23.1, "mean_absolute_difference_in_changes_between_members_as_percent_of_their_mean_size": 26.0}}}]}